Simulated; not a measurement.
{"formula": "Nb3Br8", "space_group": "R-3m", "property": "the phonon spectrum, its stability, and the vibrational entropy and zero-point energy", "method": {"name": "harmonic phonons, starting from the crystal as relaxed in r²SCAN+rVV10", "program": "dft", "settings": {"functional": "r2SCAN"}, "run_in": "r²SCAN+rVV10", "as_run": ["Harmonic phonons with r²SCAN+rVV10, by frozen waves at 4 distinct wavevectors, interpolated by phonopy from a superlattice that is at least 14 Å across. The LO–TO splitting is from Born charges and ε∞ found by perturbation theory with PBEsol+U, on the crystal as relaxed in that."], "by_quantity": ["standard entropy: r²SCAN+rVV10, harmonic, at 298 K", "heat capacity: r²SCAN+rVV10, harmonic, at constant volume, at 298 K", "highest phonon at Γ without LO–TO splitting: r²SCAN+rVV10, harmonic"], "in_general": "Force constants come from frozen waves, after relaxing the crystal again if the functional is another, and the LO–TO splitting from Born charges. Anharmonicity is left out, so a structure that heat keeps stable can have imaginary modes. Soft modes depend strongly on the cell, and therefore on the functional. Nine in ten simple crystals' entropies lie within 6% of measured ones (76 tests; CRC Handbook; Robie and Hemingway, 1995). The DFT code gives the forces and Born charges. Our own scripts find the force constants and frequencies at the calculated wavevectors. phonopy interpolates between them, and the scripts sum over its modes."}, "notes": ["Dispersion: every mode's frequency in cm⁻¹ along three lines from Γ, in the reciprocal axes of the conventional cell, up to the wave that doubles the primitive cell. A point with * is interpolated. At ζ = 0 the modes have the field of a long wave along that line."], "structure": {"cell": {"a": 7.087, "c": 39.099}, "sites": [["Nb", "18h", 0.1343, 0.8657, 0.4154], ["Br", "6c", 0, 0, 0.2151], ["Br", "6c", 0, 0, 0.3648], ["Br", "18h", 0.1636, 0.8364, 0.9546], ["Br", "18h", 0.1666, 0.8334, 0.5398]], "relaxed_in": "r²SCAN+rVV10", "starting_structure": "a measured one from the Crystallography Open Database"}, "values": {"has_no_imaginary_phonon_by_r²SCAN+rVV10": true, "lowest_optical_phonon_at_Γ_(negative_if_imaginary)_by_r²SCAN+rVV10_in_cm⁻¹": 20, "highest_phonon_at_Γ_without_the_LO_shift_by_r²SCAN+rVV10_in_cm⁻¹": 308, "lowest_phonon_among_the_waves_that_double_the_cell_(negative_if_imaginary)_by_r²SCAN+rVV10_in_cm⁻¹": 13, "most_imaginary_phonon_(negative_or_0_if_there_is_none)_by_r²SCAN+rVV10_in_cm⁻¹": 0, "top_of_the_phonon_spectrum_by_r²SCAN+rVV10_in_cm⁻¹": 308, "mean_phonon_frequency_by_r²SCAN+rVV10_in_cm⁻¹": 157, "ratio_of_the_lowest_phonon_gap's_upper_edge_to_its_lower_(1_if_there_is_no_gap)_by_r²SCAN+rVV10": 1.04, "zero-point_energy_by_r²SCAN+rVV10_in_meV_per_atom": 29.1, "vibrational_entropy_at_298_K_by_r²SCAN+rVV10_in_J/(K·mol_of_atoms)": 35.6, "harmonic_heat_capacity_at_298_K_by_r²SCAN+rVV10_in_J/(K·mol_of_atoms)": 23.6}, "notes_on_the_results": {"notes": ["Harmonic phonons with r²SCAN+rVV10, by frozen waves at 4 distinct wavevectors, interpolated by phonopy from a superlattice that is at least 14 Å across. The LO–TO splitting is from Born charges and ε∞ found by perturbation theory with PBEsol+U, on the crystal as relaxed in that.", "Stability: no mode is imaginary at the wavevectors that were calculated, and the interpolation finds none between them, though it can miss a weak instability to a uniform strain.", "At Γ the optical modes are at 20 (×2), 44, 72 (×2), 72 (×2), 85 (×2), 89, 92 (×2), 93, 117 (×2), 119 (×2), 120, 120, 126, 128, 132 (×2), 133 (×2), 139, 140, 140, 142, 146 (×2), 147 (×2), 158 (×2), 160 (×2), 171, 171, 177 (×2), 177 (×2), 196, 200 (×2), 200 (×2), 201, 216, 216, 248 (×2), 250 (×2), 277, 278, 278 (×2), 280 (×2), 302 and 308 cm⁻¹. That is without the field of a longitudinal wave, which raises no mode above the highest. No mode elsewhere is higher.", "On the zone's boundary, where a wave doubles the cell, the lowest mode at each point is 13 cm⁻¹ at q = (0, 0, 3/2), 45 cm⁻¹ at q = (1/2, 0, 1/2) and 49 cm⁻¹ at q = (0, 1/2, 1). The softest has 69% of its kinetic energy on Br and 31% on Nb, and moves the atoms mostly perpendicular to c. Here q is in the reciprocal axes of the conventional cell.", "Branches, with each element's share of their kinetic energy: 46 from 0 to 183 cm⁻¹ (88% Br, 12% Nb); 8 from 191 to 231 cm⁻¹ (52% Nb, 48% Br); 12 from 242 to 308 cm⁻¹ (71% Nb, 29% Br). The widest gap between them spans 11 cm⁻¹. The lowest gap runs from 183 to 191 cm⁻¹, and the frequency of its upper edge is 1.04 times that of its lower edge.", "The mean frequency is 157 cm⁻¹. By element it is 206 for Nb and 138 for Br. At 298 K the root-mean-square displacement along one axis, averaged over all directions, is 0.087 Å for Nb and 0.105 Å for Br.", "The zero-point energy is 29.1 meV per atom, and the vibrational free energy, with it, is −29 meV per atom at 298 K, −169 at 600 K and −415 at 1000 K. At 298 K the entropy is 35.6 and the heat capacity at constant volume 23.6 J/(K·mol of atoms), which is 95% of 3R. These leave out anharmonicity, thermal expansion and the spins' part.", "Along (ζ, 0, 0), ζ = 0: 0 (×3), 20 (×2), 44, 72, 72 (×2), 72, 85 (×2), 89, 92, 92, 93, 117 (×2), 119, 120, 120 (×2), 126, 128, 132, 133 (×2), 133, 139, 140, 140, 142, 146 (×2), 147 (×2), 158 (×2), 160, 160, 171, 171, 177 (×2), 177, 183, 196, 200 (×2), 200, 201, 216, 216, 231, 248 (×2), 250, 251, 277, 278, 278 (×2), 280, 286, 302, 308; ζ = 3/4*: 28, 36, 38, 39, 57, 59, 69, 74, 74, 78, 83, 86, 89, 94, 94, 95, 110, 112, 114, 116, 117, 120, 124, 127, 129, 130, 133, 134, 139, 139 (×2), 141, 147, 148, 148, 149, 157, 159, 160, 161, 167, 168, 173, 173, 176, 177, 196, 200, 201, 201, 216, 221, 221, 223, 246, 248, 253, 254, 269, 272, 274, 277, 280, 285, 297, 301; ζ = 3/2: 49, 52, 57, 57, 61, 63, 70, 72, 77, 77, 91, 92, 95, 97, 98, 100, 107, 108, 111, 112, 114, 115, 117, 119, 129, 130, 134, 134, 140, 141, 142, 143, 146, 148, 148, 150, 156, 157, 158, 158, 162, 163, 168, 169, 173, 173, 192, 201, 201, 201, 220, 220, 228, 229, 242, 245, 257, 259, 263, 269, 271, 272, 283, 283, 292, 294.", "Along (ζ, ζ, 0), ζ = 0: as above; ζ = 1/3*: 52, 57, 58, 60, 69, 69, 74, 75, 77, 78, 92, 92, 93, 94, 96, 97, 107, 110, 110, 110, 113, 115, 115, 117, 123, 124, 140 (×2), 140, 141, 143 (×2), 149, 150, 150, 151, 155, 155, 156, 157, 160, 161, 165 (×2), 172, 172, 191, 200, 206, 208, 216 (×2), 229, 230, 244 (×2), 257, 259, 260, 267, 272, 272, 284, 284, 287, 292; ζ = 1/2: 49, 52, 57, 57, 61, 63, 70, 72, 77, 77, 91, 92, 95, 97, 98, 100, 107, 108, 111, 112, 114, 115, 117, 119, 129, 130, 134, 134, 140, 141, 142, 143, 146, 148, 148, 150, 156, 157, 158, 158, 162, 163, 168, 169, 173, 173, 192, 201, 201, 201, 220, 220, 228, 229, 242, 245, 257, 259, 263, 269, 271, 272, 283, 283, 292, 294.", "Along (0, 0, ζ), ζ = 0: 0 (×3), 20 (×2), 44, 72 (×2), 72 (×2), 85 (×2), 89, 92 (×2), 93, 117 (×2), 119 (×2), 120 (×2), 126, 128, 132 (×2), 133 (×2), 139, 140, 140, 142, 146 (×2), 147 (×2), 158 (×2), 160 (×2), 171, 171, 177 (×2), 177 (×2), 196, 200 (×2), 200 (×2), 201, 216, 216, 248 (×2), 250 (×2), 278, 278 (×2), 279, 280 (×2), 304, 308; ζ = 3/4*: 7 (×2), 16, 18 (×2), 40, 70 (×2), 73 (×2), 85 (×2), 89, 91 (×2), 93, 117 (×2), 119 (×2), 119, 122, 126, 129, 132 (×2), 133 (×2), 139, 140, 140, 142, 145 (×2), 147 (×2), 158 (×2), 160 (×2), 171, 171, 177 (×2), 178 (×2), 197, 200 (×2), 200 (×2), 201, 216, 216, 248 (×2), 249 (×2), 278 (×3), 279, 280 (×2), 303, 308; ζ = 3/2: 13 (×2), 14 (×2), 30, 30, 70 (×2), 74 (×2), 85 (×2), 89, 91 (×2), 92, 117 (×2), 119 (×2), 119, 123, 125, 129, 132 (×2), 133 (×2), 140, 140, 141, 141, 145 (×2), 147 (×2), 157 (×2), 160 (×2), 171, 171, 176 (×2), 178 (×2), 198, 200 (×4), 200, 216, 216, 248 (×2), 249 (×2), 278 (×2), 279, 279, 280 (×2), 302, 307."]}, "run_times": {"this_calculation": ["r²SCAN+rVV10 single point, 64 runs (spin-polarised): from 32 s (22 atoms, 128 k-points) to 8.4 min (44 atoms, 64 k-points) on 16 vCPUs, summing to 3.2 h.", "PBEsol+U single point (22 atoms, 25 k-points, spin-polarised): 17 s on 4 vCPUs (AMD EPYC).", "PBEsol+U single point (22 atoms, 128 k-points, spin-polarised): 25 s on 16 vCPUs (AMD EPYC).", "PBEsol+U relaxation, 2 runs (22 atoms, spin-polarised): 58 s (81 k-points, 2 steps) and 90 s (32 k-points, 10 steps) on 16 vCPUs.", "PBEsol+U single point with band energies, 2 runs (22 atoms, 81 k-points, spin-polarised): 46 s (bands at 41 k-points) and 55 s (bands at 47 k-points) on 16 vCPUs (AMD EPYC).", "PBEsol+U DFPT permittivity and Born charges with their ground state (22 atoms, 81 k-points, 200-point k-mesh for the field's response in a reduced basis, spin-polarised): 6.4 min on 32 vCPUs (AMD EPYC).", "phonopy, phonon spectrum and thermal properties from given force constants (22 atoms): 3 s on 4 vCPUs (AMD EPYC).", "phonopy, phonon dispersion from given force constants (22 atoms): 1 s on 4 vCPUs (AMD EPYC).", "Together these used 56 vCPU-hours."]}}